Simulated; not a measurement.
{"formula": "BiInAl2S6", "space_group": "C2/c", "property": "orbital make-up of the electronic states", "method": {"name": "r²SCAN, with Löwdin's projections of the states", "program": "our DFT code", "known_error": "In our tests on 61 crystals, our DFT code and VASP agreed within 0.05 eV on a centre and 1 point on a share nine times in ten, but another choice of orbitals often changes a share by 10 to 60% of itself, and typically moves a centre by 0.1 eV, or by 0.3 for an early metal's d and 0.7 for a metal's p."}, "notes": ["Our DFT code projects the states on free atoms' orbitals, made orthogonal by Löwdin's method, and our own script averages over energy, so counts and shares are approximate.", "A shell's centre is the mean energy of the middle 80% of its filled states, over all its element's atoms, and its marks are the means around their 10% and 90% points. Its count includes its share of the bonds, so a formally empty shell has one too.", "Energies are from the valence-band top, and states are counted down to −17 eV. A shell may have gaps between its marks, so its centre is a mean and needn't be a level. Weight in a distant band can pull a mark far out, and the centre too.", "The shares of the highest filled and the lowest empty state are means over any states that are degenerate with them. Those within 0.3 eV can differ, since a flatter band nearby can outweigh that state.", "The rest of the states lies in shells that aren't named, such as most elements' outer s, or in no orbital, as between the atoms.", "These states are calculated without spin–orbit coupling, which would split Bi 6p and In 5p."], "caution": "The crystal's structure or ground state is in some doubt; see the notes after the results.", "values": {"filled_shells": {"Bi 6s": {"electrons_per_atom": 2.0, "centre_eV": -9.77, "lower_mark_eV": -13.6, "upper_mark_eV": -2.0}, "Bi 6p": {"electrons_per_atom": 2.1, "centre_eV": null, "lower_mark_eV": null, "upper_mark_eV": -2.0}, "In 5s": {"electrons_per_atom": 0.9, "centre_eV": -6.37, "lower_mark_eV": -12.8, "upper_mark_eV": -3.6}, "In 5p": {"electrons_per_atom": 1.5, "centre_eV": null, "lower_mark_eV": null, "upper_mark_eV": -2.2}, "Al 3p": {"electrons_per_atom": 1.6, "centre_eV": null, "lower_mark_eV": null, "upper_mark_eV": -2.1}, "S 3p": {"electrons_per_atom": 4.7, "centre_eV": -2.51, "lower_mark_eV": -5.2, "upper_mark_eV": -0.7}}, "shares_within_0.3_eV_of_the_valence_band_top_percent": {"S 3p": 84, "Bi 6s": 10, "Al 3p": 1, "Bi 6p": 1, "the rest": 3}, "shares_within_0.3_eV_of_the_conduction_band_bottom_percent": {"In 5s": 38, "S 3p": 28, "Al 3p": 15, "Bi 6p": 5, "the rest": 15}, "shares_of_the_highest_filled_state_percent": {"S 3p": 84, "Bi 6s": 12, "Bi 6p": 1, "the rest": 3}, "shares_of_the_lowest_empty_state_percent": {"In 5s": 37, "S 3p": 26, "Al 3p": 16, "Bi 6p": 5, "the rest": 15}}, "structure": {"cell": {"a": 12.234, "b": 11.726, "c": 6.556, "beta": 101.14}, "sites": [["Bi", "4e", 0, 0.1017, 0.25], ["In", "4e", 0, 0.7136, 0.25], ["Al", "8f", 0.1892, 0.4137, 0.2978], ["S", "8f", 0.1226, 0.1018, 0.6537], ["S", "8f", 0.1267, 0.2598, 0.1056], ["S", "8f", 0.1386, 0.4256, 0.6134]], "relaxed_in": "r²SCAN", "starting_structure": "a calculated one from the Alexandria database"}, "ground_state": {"method": "r²SCAN", "program": "our DFT code", "energy_above_hull_meV_per_atom": 35, "magnetic_order": "none"}, "notes_on_the_results": {"notes": ["Part of Bi 6p lies far down, among the s bands, which pull its lower mark down to −11.5 eV, and can pull its centre too, which comes out at −4.27 eV, so neither is given as a value.", "Part of In 5p lies far down, among the s bands, which pull its lower mark down to −13.1 eV, and can pull its centre too, which comes out at −6.30 eV, so neither is given as a value.", "Part of Al 3p lies far down, among the s bands, which pull its lower mark down to −13.0 eV, and can pull its centre too, which comes out at −6.54 eV, so neither is given as a value.", "The remaining notes are on the crystal's structure and ground state.", "Spin–orbit coupling narrows the gap in r²SCAN little, if at all. In our tests on such compounds of Pb, Bi or Po, that gap was typically 20 to 30% narrower than HSE06's, which may itself be too wide."]}, "run_times": {"this_property": ["Our DFT code, r²SCAN single point with density of states (20 atoms, 36 k-points, 441-point k-mesh for the density of states): 35 s on 16 vCPUs (AMD EPYC)."]}}